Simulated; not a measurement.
{"film": "amorphous In–Ga–Zn oxide (In:Ga:Zn = 2:1:1)", "defect": "an oxygen vacancy", "method": "Plane-wave PAW DFT in VASP 6.6.1, with the potentials In_d, Ga_d_GW, Zn, O and H, at 450 eV, in a periodic amorphous cell of about 72 metal atoms, made self-consistent at the one k-point (¼, ¼, ¼). Each run begins with a rough one in PBEsol, which in a charged cell gives a BRMIX warning, as it starts from neutral atoms. Every run is a single point at a structure that r²SCAN relaxed in our DFT code, in a cell that a learned potential had quenched. A defect's structure is a minimum from a search about one site. It needn't be the lowest there, nor its charge the stable one. The cell has one defect for about 100 O, and a uniform background cancels any charge. Its O are matched to the perfect film's by the least movement, which also names any vacant site, and a distance from the defect is from the nearest of that site and its H. The O K edge is the absorption of X-rays by one O's 1s electron, in the dipole approximation, as the mean of three polarisations. The cell is made self-consistent, without spin, with a whole 1s electron or half of one taken from that O and from the cell, in the meta-GGA r²SCAN or LAK. With that density held, the empty levels are found at four special k-points. A line's energy is its level, plus the cost in total energy of the whole hole in the same functional, plus one constant for each method, which puts crystalline ZnO's highest peak at 537.6 eV, the median of seven published spectra, which span 1.1 eV. Lines are Gaussians, 1 eV wide at half height, and there are no vibrations or excitations of a second electron. Everything is for 528 to 548 eV. The edge is where the cross-section first reaches 0.25 Mb, the mean energy is weighted by it, and a peak is a maximum that stands out by 3% of the highest. An initial-state shift is the depth of r²SCAN's 1s level with no hole, less the mean in the perfect cell. For that, the levels of the half of the atoms that lie furthest from the defect are aligned with the perfect cell's. The O is the hydroxyl's, or at a vacancy the one within 4 Å whose level the vacancy changes most, up or down. It's compared with the O at the same site of the perfect film. A film's spectrum would be the mean over all its O. In, Ga and Zn count as bonded to O within 2.65, 2.35 and 2.5 Å, and to H within 2.45, 2.2 and 2.25, and H to O within 1.3.", "film's_making": "The film is modelled by 8 cubic, periodic and stoichiometric cells of 171 atoms, with no surface and no hydrogen of their own. A learned potential cooled each from a melt, at 10 K/ps from 1,900 to 700 K, at no pressure. r²SCAN relaxed the cells to zero pressure, though a cube keeps a shear stress of about 1 GPa, and aged them: it put a vacancy (neutral, and +2) or a proton at each O, or a hydride beside each metal atom, relaxed, undid that and relaxed again, and kept any form that was over 0.04 eV lower with no O–O or metal–metal bond. A wider search can still find lower ones. A sputtered or ALD film isn't made so, and its structure may differ.", "known_errors": "At three sites in r²SCAN with a whole hole, a 3×3×3 mesh in place of the four k-points changed the cross-section by 1% on average, and moved the edge and peaks by at most 0.1 eV, though a faint peak can come or go. No larger cell was tried, and no second code has repeated a spectrum.", "lab_check": "Six measured peaks of crystalline β-Ga₂O₃, In₂O₃ and Mg(OH)₂ were compared with our nearest ones. On the scale that we had fixed beforehand, from the highest peaks of ZnO and MgO, r²SCAN's with a whole hole were 1.0 eV off on average, or 30% of the peaks' spacing, which misses our bar of 15%. That matched different peaks of MgO, so after seeing the spectra we set the scale here on ZnO alone. On it the miss is 0.5 eV (15%) with a whole hole in either functional, which is no fresh test. Half a hole does as well on the oxides, but gives no separate first peak in the hydroxide. The heights weren't checked, and we found no measured spectrum of a film like these or of a defect.", "series": "O K edges: oxygen vacancies in amorphous In–Ga–Zn oxide (In:Ga:Zn = 2:1:1)", "cell": {"name": "cell 5, site 92", "atoms_with_no_defect": "In36 Ga18 Zn18 O99", "side_Å": 13.19, "film's_density_g/cm³": 6.1}, "charge": "0", "metals_about_the_vacant_site_in_the_perfect_film": "In3Ga", "atoms_within_4_Å_of_the_defect_or_described_below,_by_their_numbers_in_this_cell,_xyz_in_Å": "the vacant site: 0.00 0.00 0.00; In 8: -0.25 -1.28 -1.22; Ga 41: -1.80 0.62 -0.15; In 31: 1.70 1.43 -1.40; O 118: -1.53 2.20 0.69; O 81: 1.16 -0.09 -2.62; O 123: 1.79 -2.34 0.27; O 109: 1.75 -0.10 2.43; O 120: -1.48 -2.63 -0.15; O 89: 1.40 2.74 0.06; O 72: -2.94 -0.27 1.01; In 12: 1.28 -2.14 2.29; O 168: 3.30 0.30 -0.73; O 99: -0.59 -1.20 3.15; O 82: -2.84 0.89 -1.76; In 30: 0.15 3.19 1.61; Ga 43: 3.33 -1.45 -0.29; O 110: -1.38 -1.25 -3.17; O 143: 0.89 -2.79 -2.32; In 9: 0.29 0.65 3.80", "O": "atom 120", "is": "the most changed O within 4 Å", "neighbours_(and_how_many_O_each_metal_has)": "In at 2.01 Å (5 O), In at 2.12 Å (4 O), In at 2.15 Å (6 O)", "from_the_defect_Å": 3.02, "in_the_perfect_film": "In at 2.10 Å (5 O), In at 2.12 Å (5 O), In at 2.25 Å (6 O), In at 2.41 Å (6 O)", "moved_from_there_Å": 0.26, "initial-state_shift_in_r²SCAN_eV": -0.37, "of_which_the_change_from_the_perfect_film_eV": -0.73, "absorption_in_the_perfect_film": {"cross-section_in_Mb_at_every_0.5_eV_from_528_eV": {"r²SCAN, whole hole": "0.00 0.00 0.00 0.00 0.00 0.02 0.07 0.17 0.36 0.65 1.03 1.33 1.33 1.03 0.71 0.60 0.54 0.53 0.56 0.59 0.64 0.68 0.66 0.63 0.58 0.52 0.44 0.36 0.31 0.27 0.25 0.25 0.25 0.25 0.27 0.32 0.33 0.30 0.31 0.32 0.31", "r²SCAN, half a hole": "0.00 0.00 0.00 0.00 0.01 0.05 0.11 0.21 0.36 0.59 0.95 1.39 1.51 1.21 0.90 0.74 0.67 0.68 0.70 0.74 0.81 0.86 0.85 0.80 0.76 0.68 0.55 0.45 0.38 0.33 0.32 0.32 0.29 0.29 0.33 0.36 0.35 0.35 0.34 0.32 0.34", "LAK, whole hole": "0.00 0.00 0.00 0.00 0.00 0.02 0.07 0.17 0.36 0.65 1.02 1.27 1.27 1.03 0.75 0.61 0.53 0.51 0.53 0.56 0.60 0.63 0.62 0.60 0.55 0.51 0.43 0.35 0.30 0.27 0.24 0.25 0.25 0.25 0.27 0.32 0.33 0.31 0.31 0.32 0.32"}, "peaks_in_eV_(and_Mb)": {"r²SCAN, whole hole": "533.7 (1.37), 538.5 (0.68)", "r²SCAN, half a hole": "533.8 (1.53), 538.7 (0.87)", "LAK, whole hole": "533.7 (1.31), 538.6 (0.63)"}, "edge_eV": {"r²SCAN, whole hole": 531.75, "r²SCAN, half a hole": 531.64, "LAK, whole hole": 531.74}, "mean_energy_eV": {"r²SCAN, whole hole": 537.91, "r²SCAN, half a hole": 538.02, "LAK, whole hole": 537.91}}, "absorption_with_the_defect": {"cross-section_in_Mb_at_every_0.5_eV_from_528_eV": {"r²SCAN, whole hole": "0.00 0.00 0.00 0.01 0.06 0.14 0.24 0.37 0.56 0.77 0.83 0.79 0.74 0.73 0.68 0.63 0.63 0.59 0.55 0.62 0.70 0.73 0.70 0.63 0.60 0.54 0.45 0.41 0.37 0.30 0.26 0.26 0.27 0.27 0.25 0.25 0.27 0.30 0.31 0.31 0.33", "r²SCAN, half a hole": "0.00 0.00 0.01 0.05 0.10 0.16 0.27 0.40 0.58 0.80 0.90 0.87 0.88 0.81 0.75 0.78 0.75 0.65 0.64 0.74 0.85 0.93 0.88 0.83 0.78 0.68 0.61 0.53 0.43 0.35 0.33 0.33 0.33 0.30 0.28 0.29 0.32 0.33 0.33 0.34 0.34", "LAK, whole hole": "0.00 0.00 0.00 0.01 0.07 0.15 0.25 0.38 0.56 0.75 0.78 0.74 0.72 0.74 0.70 0.65 0.63 0.57 0.54 0.62 0.69 0.70 0.67 0.58 0.54 0.50 0.43 0.39 0.35 0.29 0.26 0.27 0.27 0.27 0.25 0.24 0.27 0.31 0.31 0.32 0.34"}, "peaks_in_eV_(and_Mb)": {"r²SCAN, whole hole": "532.9 (0.83), 538.5 (0.73)", "r²SCAN, half a hole": "533.0 (0.90), 538.5 (0.93)", "LAK, whole hole": "532.8 (0.78), 538.5 (0.70)"}, "edge_eV": {"r²SCAN, whole hole": 531.04, "r²SCAN, half a hole": 530.92, "LAK, whole hole": 530.99}, "mean_energy_eV": {"r²SCAN, whole hole": 537.94, "r²SCAN, half a hole": 538.02, "LAK, whole hole": 537.93}}, "change_from_the_perfect_film_eV": {"edge": {"r²SCAN, whole hole": -0.71, "r²SCAN, half a hole": -0.73, "LAK, whole hole": -0.75}, "mean energy": {"r²SCAN, whole hole": 0.04, "r²SCAN, half a hole": 0.0, "LAK, whole hole": 0.02}}, "run_times": ["r²SCAN ground state, with core levels and field gradients, in VASP, 2 runs (170 to 171 atoms): 636 to 950 s each on 16 vCPUs (AMD EPYC).", "r²SCAN single point with a core hole, and its absorption at that density, in VASP, 2 runs (170 to 171 atoms): 2,087 to 2,185 s each on 16 vCPUs (Intel Xeon).", "r²SCAN single point with half a core hole, and its absorption at that density, in VASP, 2 runs (170 to 171 atoms): 2,302 to 3,191 s each on 16 vCPUs (AMD EPYC, Intel Xeon).", "LAK single point with a core hole, and its absorption at that density, in VASP, 2 runs (170 to 171 atoms): 2,080 to 4,373 s each on 16 vCPUs (AMD EPYC).", "LAK ground state, with core levels and field gradients, in VASP, 2 runs (170 to 171 atoms): 784 to 996 s each on 16 vCPUs (AMD EPYC, Intel Xeon)."]}